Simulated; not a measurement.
{"formula": "LuOsB4", "space_group": "Pbam", "property": "relaxed structure and formation energy", "method": {"name": "r²SCAN", "program": "dft", "known_error": "On alloys and other crystals with few anions or none in our tests, it missed measured formation enthalpies by 0.05 eV per atom and volumes by 1.5% on average. Its competing phases and elements may have used one too. Put on one zero, their energies agreed within 0.13 meV per atom in nine of ten, but about one magnetic run in fifty ended in another state."}, "notes": ["A learned potential took the relaxation's first steps, and DFT finished it. No distortion of lower symmetry was looked for, except any that an order of spins or orbitals brings, so the crystal may be unstable against one.", "The values with spin–orbit coupling rest on a further run, with no atom moved. All the others leave it out.", "The hull is built from a list of measured and predicted phases of these elements, in the same method. Most of those were relaxed by a learned potential and then loosely by DFT, which in a few left the potential's cell as it was.", "In our tests the cohesive energies of 22 transition metals missed by 0.4 eV per atom on average, and a compound carries its elements' errors in proportion.", "The states at the Fermi level are averaged over about 0.1 eV.", "A label such as B1 counts that element's sites, in the structure's order.", "The formation energy is relative to hcp Lu (ferromagnetic in r²SCAN, unlike the real metal; the moments lower it by about 25 meV per atom), hcp Os and α-rhombohedral B.", "Our list of phases has no other structure of this formula, so none was compared."], "values": {"formation_energy_eV_per_atom": -0.634, "energy_above_hull_meV_per_atom": 4, "cohesive_energy_eV_per_atom": 6.84, "band_gap_eV": 0.0, "states_at_fermi_level_per_eV_per_atom": 0.14, "unenhanced_sommerfeld_coefficient_mJ_per_K2_per_mol_of_atoms": 0.33, "density_g_per_cm3": 11.44, "volume_Å3_per_atom": 9.88, "magnetic_order": "none", "formation_energy_with_spin_orbit_eV_per_atom": -0.63, "band_gap_with_spin_orbit_eV": 0.0, "states_at_fermi_level_with_spin_orbit_per_eV_per_atom": 0.14, "dimensions_of_bonding": 3, "is_polar": false, "nearest_neighbours_Å": {"B–B": 1.72, "Os–B": 2.23, "Lu–B": 2.6}, "neighbours": {"Lu": "14 B at 2.60 to 2.75 Å, 4 Os at 2.92 to 3.10 Å and 2 Lu at 3.52 Å", "Os": "10 B at 2.23 to 2.40 Å, 1 Os at 2.73 Å and 4 Lu at 2.92 to 3.10 Å", "B1": "3 B (1 at 1.74, 1 at 1.76 and 1 at 1.87 Å), 2 Os at 2.31 Å and 4 Lu (2 at 2.67 and 2 at 2.75 Å)", "B2": "3 B (1 at 1.72, 1 at 1.73 and 1 at 1.74 Å), 4 Os (2 at 2.38 and 2 at 2.40 Å) and 2 Lu at 2.60 Å", "B3": "3 B (2 at 1.73 and 1 at 1.84 Å), 2 Os at 2.32 Å and 4 Lu (2 at 2.70 and 2 at 2.72 Å)", "B4": "3 B (1 at 1.76, 1 at 1.84 and 1 at 1.87 Å), 2 Os at 2.23 Å and 4 Lu (2 at 2.69 and 2 at 2.74 Å)"}, "lowest_mixture_of_other_formulas": [{"formula": "Lu2OsB6", "space_group": "Pbam", "share_of_atoms": 0.75, "formation_energy_eV_per_atom": -0.773, "structure_is_from": "the Materials Project"}, {"formula": "OsB2", "space_group": "Pmmn", "share_of_atoms": 0.25, "formation_energy_eV_per_atom": -0.232, "structure_is_from": "the Materials Project"}], "energy_above_that_mixture_meV_per_atom": 4}, "structure": {"cell": {"a": 5.901, "b": 11.411, "c": 3.523}, "sites": [["Lu", "4g", 0.129, 0.15, 0], ["Os", "4g", 0.1423, 0.406, 0], ["B", "4h", 0.0238, 0.6925, 0.5], ["B", "4h", 0.1133, 0.5476, 0.5], ["B", "4h", 0.135, 0.9705, 0.5], ["B", "4h", 0.2079, 0.8138, 0.5]], "relaxed_in": "r²SCAN", "before_relaxation": {"source": "a calculated one from the Materials Project", "space_group": "Pbam", "cell": {"a": 5.898, "b": 11.404, "c": 3.528}, "sites": [["Lu", "4g", 0.129, 0.1501, 0], ["Os", "4g", 0.1428, 0.4057, 0], ["B", "4h", 0.0238, 0.6925, 0.5], ["B", "4h", 0.1134, 0.5476, 0.5], ["B", "4h", 0.135, 0.9705, 0.5], ["B", "4h", 0.2077, 0.8138, 0.5]]}}, "notes_on_the_results": {"notes": ["The relaxed crystal is itself among the listed phases, one from the Materials Project, and the Materials Project or the COD lists a sample in its space group.", "No lower state came from starting with parallel spins."]}, "run_times": {"relaxation_and_ground_state": ["r²SCAN single point, 2 runs (24 atoms): 16 s (150 k-points, light settings) and 28 s (48 k-points, spin-polarised) on 4 vCPUs (AMD EPYC).", "r²SCAN single point, 3 runs (24 atoms): from 14 s (150 k-points, spin-polarised, light settings) to 17 s (360 k-points) on 16 vCPUs (AMD EPYC), summing to 46 s.", "r²SCAN relaxation (24 atoms, 160 k-points, 6 steps): 20 s on 16 vCPUs (AMD EPYC).", "r²SCAN single point with band energies (24 atoms, 210 k-points, bands at 179 k-points): 23 s on 16 vCPUs (AMD EPYC).", "r²SCAN single point with density of states (24 atoms, 120 k-points, 960-point k-mesh for the density of states): 17 s on 16 vCPUs (AMD EPYC).", "r²SCAN+SOC single point with density of states (24 atoms, 120 k-points, 960-point k-mesh for the density of states): 95 s on 16 vCPUs (AMD EPYC).", "Together these used 57 vCPU-minutes."]}}